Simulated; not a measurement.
{"title": "The residual resistivity of NiSi2 (fluorite) with H between the sites, 12.1 for each 100 of all its sites", "composition, at.%": {"Ni": 29.7, "Si": 59.5, "H": 10.8}, "the perfect crystal": "NiSi2 (fluorite), Fm-3m (225)", "series": ["The residual resistivity of NiSi2 (fluorite) with H between the sites", "The residual resistivity of NiSi2 (fluorite) with defects, about 12 for each 100 of all the crystal's sites", "The residual resistivity of conductors with H between the sites, about 12 for each 100 of all the crystal's sites"], "method": "The Kubo–Greenwood formula, summed by our own script on the levels and velocities of plane-wave PAW DFT in VASP 6.6.1, in r²SCAN, PBEsol and LDA, all on structures that PBEsol relaxed at 400 eV on 2×2×2 k-points. Each method has one self-consistent run on each cell, on 8 other inequivalent k-points, at 400 eV, with a Gaussian smearing of 0.1 eV and the PBE PAW datasets H, Si and Ni. These cells have no spin, since PBEsol, begun with parallel moments, had kept none over 0.15 μB by the end of its relaxation, though its iterations can lose weak ones. A periodic cell conducts perfectly by itself, so each one's conductivity, as a mean over directions, was summed with an added scattering rate η of 0.1 to 0.5 eV (a Lorentzian's half width), and fitted to 1/(ρ + aη) + cη. The result is the cells' mean ρ, and the extrapolation is our own. The atoms are at rest, so it leaves out phonons, as well as grain boundaries, surfaces, spin–orbit coupling and localisation beyond the cell.", "structures found by": "Three supercells of different shapes each had 69 Ni and 138 Si sites. In each, 25 H atoms were put at random, but at least 2.1 Å apart, on images of one place. That place is the lowest that the learned potential PET-MAD found for a lone one, by relaxing it from 5 holes and points between neighbours. Each cell was shaken and relaxed on PET-MAD, and PBEsol then relaxed its atoms and its cell. The disorder is frozen in, and wasn't annealed. We didn't calculate whether the crystal would hold so much, or would hold it in this form, so a real film may instead have other defects, clusters or a second phase.", "our tests": "We compared about 680 of our results with about 3 defects for each 100 sites, in PBEsol, with the dilute limit by another method and program, which they needn't match exactly. In hosts with ample carriers, about 530 defects with no spin gave a median of 0.99 times that limit, with four fifths between 0.78 and 1.22 times, and all between 0.3 and 2.5. Another 70 weak scatterers, whose limit is under 5 µΩ·cm, gave 0.8 to 2.3 times, and 34 that were run with spin 0.2 to 1.9. In semimetals and other hosts with few carriers, 46 gave 0.1 to 3.3 times. That leaves out the cases that we call unresolved and ten whose guests lay in another place, and no larger amount was compared. The functionals share these errors, so their spread is no bound on them.", "lab check": "This method narrowly passed its lab check on crystals. r²SCAN (or PBEsol, for three with moments) was off by a factor of 1.32 on average, where our limit for passing is 1.35, against the measured residual resistivities of 21 crystals with 2 to 26% of vacancies or solutes. It gave 0.6 to 1.3 times the measured value, but 3.5 times for one nitride whose perfect crystal is unstable. It put in the right order all ten pairs that differ only in amount, and whose measured values differ by over 20%. None had interstitials or exchanged atoms, and none was of NiAl, TiN, Ru, Mo, Rh or Ir.", "doubts": ["Some of these results are doubtful; see the notes after them."], "results": {"r²SCAN": {"the residual resistivity, in µΩ·cm": 35.0, "the same from each cell alone, µΩ·cm": [26.1, 43.5, 35.5], "the same from η of 0.2 to 0.6 eV, µΩ·cm": 40.1, "the same for the perfect crystal, which should give zero, µΩ·cm": 1.5, "states at the Fermi level, per eV and atom": 0.23, "the perfect crystal's states there": 0.26}, "PBEsol": {"the residual resistivity, in µΩ·cm": 38.5, "the same from each cell alone, µΩ·cm": [27.3, 50.1, 38.0], "the same from η of 0.2 to 0.6 eV, µΩ·cm": 43.8, "the same for the perfect crystal, which should give zero, µΩ·cm": 0.9, "states at the Fermi level, per eV and atom": 0.27, "the perfect crystal's states there": 0.31}, "LDA": {"the residual resistivity, in µΩ·cm": 38.7, "the same from each cell alone, µΩ·cm": [28.1, 50.2, 37.9], "the same from η of 0.2 to 0.6 eV, µΩ·cm": 44.0, "the same for the perfect crystal, which should give zero, µΩ·cm": 0.8, "states at the Fermi level, per eV and atom": 0.27, "the perfect crystal's states there": 0.31}}, "the methods' range, as % of their mean": 10, "the resistivity over the number of defects for each 100 of all the sites, µΩ·cm": {"r²SCAN": 2.9, "PBEsol": 3.2, "LDA": 3.2}, "the relaxed cells, in PBEsol": {"density, g/cm³": 4.75, "the perfect crystal's density, g/cm³": 4.87, "swelling over the perfect crystal with as many sites, % by volume (unsure by 0.5 points or more)": 2.7, "a guest's mean number of host atoms within 1.25 times its distance from the second nearest": {"Si": 7.3, "Ni": 3.5}, "the largest principal strain of any cell against the perfect crystal, at equal volumes, % (unsure by up to 2 points)": 1.2, "rms move of the atoms from their sites, Å": 0.27, "shortest and typical distance from an atom of the first element to the nearest of the second, Å": {"H–H": [2.52, 3.68], "H–Ni": [1.53, 2.64], "H–Si": [1.52, 1.61], "Ni–Ni": [3.58, 3.72], "Ni–Si": [2.21, 2.29], "Si–Si": [2.34, 2.59]}}, "the first cell": {"vectors, Å": [[5.328, -8.075, 8.079], [-10.93, -8.224, -2.659], [8.224, -8.14, -10.993]], "atoms, Å": [["H", -0.05, -2.74, -0.02], ["H", -2.37, -15.71, -6.58], ["H", 10.92, -13.59, -0.1], ["H", 2.61, -10.76, 5.47], ["H", 2.53, -13.74, -2.89], ["H", -2.78, -5.42, 0.14], ["H", 10.85, -13.42, -5.68], ["H", -0.19, -8.05, -5.63], ["H", 2.62, -13.43, 2.66], ["H", 2.77, -5.33, -0.06], ["H", 5.45, -8.26, -5.51], ["H", -0.18, -18.92, -5.67], ["H", 5.45, -11.01, -8.34], ["H", -2.72, -13.75, -8.13], ["H", 0.06, -13.71, 0.11], ["H", -7.42, -9.43, -0.32], ["H", 5.24, -16.19, -2.98], ["H", -5.47, -10.96, -2.81], ["H", 5.63, -13.7, -5.42], ["H", 8.26, -10.61, -5.44], ["H", 5.19, -10.68, 2.51], ["H", -2.68, -16.41, 0.04], ["H", -0.13, -10.95, -8.18], ["H", 0.0, -13.55, -5.46], ["H", 0.03, -5.41, 2.79], ["Si", 1.33, -14.94, -9.63], ["Si", 4.15, -12.29, -6.86], ["Si", 4.13, -12.18, -9.58], ["Si", 6.23, -10.03, -7.47], ["Si", 6.86, -9.37, -9.73], ["Si", -1.85, -14.66, -9.11], ["Si", 1.39, -17.59, -6.87], ["Si", 4.21, -15.19, -3.93], ["Si", 4.08, -14.92, -6.87], ["Si", 6.71, -12.22, -4.08], ["Si", 7.55, -11.6, -6.34], ["Si", -1.15, -17.84, -6.62], ["Si", -1.38, -17.56, -9.52], ["Si", 1.46, -14.98, -6.88], ["Si", 4.04, -17.69, -4.17], ["Si", 6.73, -14.92, -1.52], ["Si", 6.6, -14.74, -4.38], ["Si", 9.5, -12.2, -1.47], ["Si", 9.56, -12.08, -4.13], ["Si", 1.34, -17.74, -4.12], ["Si", 6.72, -17.57, -1.61], ["Si", 4.04, -6.82, -6.85], ["Si", 9.45, -14.82, -1.59], ["Si", 0.94, -20.95, -1.8], ["Si", 1.3, -20.31, -4.27], ["Si", 4.09, -17.77, -1.41], ["Si", -1.32, -12.23, -9.58], ["Si", 1.3, -9.56, -6.85], ["Si", -0.91, -14.48, -6.36], ["Si", 1.3, -12.26, -4.14], ["Si", 1.35, -12.19, -6.87], ["Si", 4.06, -9.53, -4.12], ["Si", 3.94, -9.52, -6.85], ["Si", -4.11, -14.94, -6.69], ["Si", 6.45, -7.47, -6.41], ["Si", -1.29, -12.13, -6.95], ["Si", 1.57, -14.74, -3.89], ["Si", 3.99, -12.2, -1.4], ["Si", 4.02, -12.26, -4.15], ["Si", 6.76, -9.46, -1.45], ["Si", 6.73, -9.5, -4.14], ["Si", -1.39, -14.94, -4.02], ["Si", 1.24, -17.74, -1.44], ["Si", 4.21, -15.12, 1.39], ["Si", 3.99, -14.94, -1.41], ["Si", 6.72, -12.17, 1.21], ["Si", 6.73, -12.19, -1.43], ["Si", -1.43, -17.68, -1.46], ["Si", -1.4, -17.65, -4.13], ["Si", 1.32, -14.93, -1.4], ["Si", 6.74, -14.92, 1.18], ["Si", -6.86, -12.3, -6.82], ["Si", 9.44, -12.19, 1.19], ["Si", -4.09, -9.58, -6.85], ["Si", -4.11, -12.27, -6.9], ["Si", -1.37, -9.39, -4.13], ["Si", -1.37, -9.52, -6.83], ["Si", 1.3, -6.82, -4.11], ["Si", -1.41, -12.16, -4.1], ["Si", 1.35, -9.54, -1.38], ["Si", 1.29, -9.47, -4.14], ["Si", 4.04, -6.78, -1.4], ["Si", 4.01, -6.82, -4.13], ["Si", -4.16, -12.14, -4.11], ["Si", -1.46, -14.95, -1.38], ["Si", 1.3, -12.23, 1.32], ["Si", 1.3, -12.23, -1.39], ["Si", 4.22, -9.67, 1.5], ["Si", 4.02, -9.5, -1.44], ["Si", -4.1, -14.95, -1.4], ["Si", -4.13, -14.97, -4.13], ["Si", -1.43, -12.2, -1.39], ["Si", 1.11, -14.76, 1.16], ["Si", 3.57, -11.69, 4.66], ["Si", 4.02, -12.2, 1.39], ["Si", 6.8, -9.37, 3.88], ["Si", 6.76, -9.44, 1.23], ["Si", -1.42, -14.87, 1.26], ["Si", 1.34, -4.05, -4.19], ["Si", -6.83, -9.49, -4.2], ["Si", -1.64, -17.46, 1.09], ["Si", -4.15, -6.82, -4.07], ["Si", -4.15, -9.51, -4.16], ["Si", -1.36, -6.86, -1.44], ["Si", -1.76, -6.18, -4.48], ["Si", 1.29, -4.08, -1.45], ["Si", -4.16, -12.2, -1.44], ["Si", -1.43, -9.53, 1.32], ["Si", -1.39, -9.49, -1.43], ["Si", 1.35, -6.84, 1.33], ["Si", 1.38, -6.77, -1.41], ["Si", -7.22, -12.62, -1.77], ["Si", -6.87, -12.25, -4.23], ["Si", -4.05, -9.49, -1.37], ["Si", -1.43, -12.2, 1.28], ["Si", 1.25, -9.46, 4.05], ["Si", 1.29, -9.47, 1.29], ["Si", 4.05, -6.7, 4.03], ["Si", 4.07, -6.82, 1.23], ["Si", -4.12, -12.25, 1.33], ["Si", -1.49, -14.88, 4.03], ["Si", -4.23, -4.03, -1.32], ["Si", 1.18, -12.16, 4.02], ["Si", -0.97, -1.93, -1.02], ["Si", 4.04, -9.32, 3.98], ["Si", -4.21, -14.89, 4.06], ["Si", -4.17, -14.88, 1.29], ["Si", -1.5, -12.17, 4.04], ["Si", -9.52, -9.44, -4.13], ["Si", -6.85, -6.85, -1.34], ["Si", -6.38, -10.12, -1.85], ["Si", 4.06, -14.94, -9.67], ["Si", -4.17, -6.82, -1.32], ["Si", 7.25, -12.63, -8.98], ["Si", -1.86, -4.49, -0.68], ["Si", -9.53, -9.48, -1.35], ["Si", -4.13, -9.47, 1.34], ["Si", 6.76, -14.85, -6.92], ["Si", -1.44, -6.84, 1.28], ["Si", 9.95, -12.45, -6.64], ["Si", 1.3, -3.92, 1.23], ["Si", 1.39, -17.63, -9.63], ["Si", -4.19, -12.2, 4.03], ["Si", 6.74, -17.59, -4.22], ["Si", -1.48, -9.47, 4.0], ["Si", 9.55, -14.89, -4.22], ["Si", 1.2, -6.74, 3.92], ["Si", 1.33, -20.4, -6.95], ["Si", -6.78, -12.2, 1.24], ["Si", 4.05, -17.67, -6.97], ["Si", 6.72, -20.34, -4.27], ["Si", 4.01, -9.48, -9.61], ["Si", 9.46, -17.51, -4.35], ["Si", 12.21, -14.83, -1.47], ["Si", 12.19, -14.83, -4.32], ["Si", 4.05, -20.35, -4.25], ["Si", -1.3, -14.98, -12.31], ["Si", 1.4, -12.25, -9.56], ["Ni", 0.03, -16.28, -10.98], ["Ni", 2.71, -13.58, -10.98], ["Ni", 5.31, -10.72, -11.0], ["Ni", 0.13, -18.94, -8.29], ["Ni", 2.75, -16.28, -8.31], ["Ni", 5.35, -13.69, -8.3], ["Ni", 8.28, -10.67, -8.33], ["Ni", 2.71, -19.01, -5.6], ["Ni", 5.38, -16.38, -5.63], ["Ni", 8.21, -13.57, -5.5], ["Ni", 5.42, -19.03, -2.9], ["Ni", 8.06, -16.17, -2.95], ["Ni", 10.9, -13.49, -2.89], ["Ni", -2.58, -13.6, -11.03], ["Ni", -2.63, -16.44, -7.91], ["Ni", 0.09, -13.62, -8.24], ["Ni", 2.68, -10.86, -8.23], ["Ni", 5.37, -8.11, -8.32], ["Ni", 0.12, -16.26, -5.35], ["Ni", 2.72, -13.59, -5.55], ["Ni", 5.37, -10.89, -5.47], ["Ni", -0.09, -19.06, -2.8], ["Ni", 2.64, -16.44, -2.73], ["Ni", 5.35, -13.52, -2.73], ["Ni", 8.08, -10.85, -2.73], ["Ni", 5.41, -16.29, -0.2], ["Ni", 8.09, -13.55, -0.15], ["Ni", -5.54, -13.7, -8.09], ["Ni", -2.75, -10.91, -8.18], ["Ni", -2.8, -13.5, -5.37], ["Ni", -0.04, -10.85, -5.44], ["Ni", 2.68, -8.18, -5.48], ["Ni", -2.8, -16.32, -2.79], ["Ni", -0.12, -13.55, -2.7], ["Ni", 2.65, -10.87, -2.79], ["Ni", 5.37, -8.12, -2.76], ["Ni", -0.06, -16.32, -0.12], ["Ni", 2.72, -13.56, -0.04], ["Ni", 5.39, -10.82, -0.15], ["Ni", 5.48, -13.54, 2.53], ["Ni", 8.11, -10.84, 2.51], ["Ni", -5.53, -10.85, -5.55], ["Ni", -2.83, -8.15, -5.49], ["Ni", -5.43, -13.62, -2.81], ["Ni", -2.76, -10.8, -2.76], ["Ni", 0.04, -8.18, -2.69], ["Ni", 2.71, -5.45, -2.81], ["Ni", -2.79, -13.54, -0.06], ["Ni", -0.07, -10.84, -0.05], ["Ni", 2.72, -8.2, -0.05], ["Ni", -2.83, -16.16, 2.67], ["Ni", -0.16, -13.51, 2.73], ["Ni", 2.55, -10.78, 2.67], ["Ni", 5.44, -7.99, 2.61], ["Ni", 5.5, -10.68, 5.22], ["Ni", -8.25, -10.84, -2.86], ["Ni", -5.47, -8.16, -2.72], ["Ni", -2.85, -5.47, -2.61], ["Ni", -5.37, -10.86, 0.04], ["Ni", -2.76, -8.19, -0.03], ["Ni", 0.04, -5.51, -0.02], ["Ni", -5.5, -13.56, 2.69], ["Ni", -2.82, -10.87, 2.66], ["Ni", -0.12, -8.18, 2.65], ["Ni", 2.73, -5.43, 2.63], ["Ni", -2.83, -13.54, 5.36], ["Ni", -0.19, -10.81, 5.37], ["Ni", 2.59, -8.01, 5.28], ["Ni", -5.59, -16.21, 5.36]]}, "notes_on_the_results": {"doubts": ["In PBEsol and LDA the cells differ so much that the value is over 15% unsure.", "A relaxation stopped early, with forces of up to 0.15 eV/Å and pressures of up to 0.4 GPa."]}, "run_times": ["relaxations with the learned potential PET-MAD, and not DFT, 5 runs (55 to 232 atoms): 38 to 142 s each on 4 vCPUs (AMD EPYC).", "PBEsol test for moments, in VASP, 4 runs (207 to 232 atoms): 1,153 to 1,939 s each on 32 vCPUs (AMD EPYC, Intel Xeon).", "PBEsol relaxation, in VASP, 13 runs (207 to 232 atoms): 783 to 5,626 s each on 32 vCPUs (AMD EPYC, Intel Xeon).", "r²SCAN single point with optical matrix elements, in VASP, 6 runs (207 to 232 atoms): 1,593 to 3,221 s each on 32 vCPUs (AMD EPYC).", "PBEsol single point with optical matrix elements, in VASP, 6 runs (207 to 232 atoms): 1,306 to 1,768 s each on 32 vCPUs (AMD EPYC, Intel Xeon).", "LDA single point with optical matrix elements, in VASP, 6 runs (207 to 232 atoms): 1,118 to 2,445 s each on 32 vCPUs (AMD EPYC, Intel Xeon)."]}